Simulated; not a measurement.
{"formula": "Sr2Si", "space_group": "Pnma", "property": "Seebeck coefficient against doping and temperature", "of": {"carriers": "holes"}, "method": {"name": "Boltzmann equation at a constant relaxation time, on r²SCAN's bands with spin–orbit coupling", "program": "The DFT code and BoltzTraP2 26.3.1", "known_error": "In our tests on 18 doped crystals with gaps under 1 eV in r²SCAN, it missed 76 measured coefficients by 24 μV/K in the median, and nine in ten by under 100. Our checks add no k-points between the lines that a note describes, so a value can occasionally be off by several times what they show, above all where many bands cross near an edge, as in a supercell."}, "notes": ["The undoped values hang on the gap, and the coefficient above all on the assumption that electrons and holes have the same relaxation time. At 300 K they hold only for a perfect crystal, since a real one's defects can outnumber so few carriers.", "Each mass is that of one parabolic band with as many holes and the same conductivity or Seebeck coefficient. Those are of the holes alone, and count the undoped crystal's own among them.", "The values without an axis are for grains of all orientations side by side.", "While one sign of carrier conducts, the coefficient depends on how the relaxation time changes with energy, and not on its length. The second set of values has scattering in proportion to the density of states, which in doped crystals missed measurements by more, nearly always falling short, and sometimes had the wrong sign.", "The highest power factor is sought among the dopings of 10¹⁷ to 10²¹ per cm³ that give the coefficient the carriers' own sign, and leave the Fermi level within 0.5 eV of the gap.", "Doping only moves the Fermi level in the static crystal's bands, which is crude at 10²¹ per cm³. Phonon drag and polarons are left out, and whether the crystal can be so doped or so heated isn't calculated."], "caution": "Some of these results are doubtful; see the notes after them.", "structure": {"cell": {"a": 8.132, "b": 5.142, "c": 9.58}, "sites": [["Sr", "4c", 0.0187, 0.25, 0.1739], ["Sr", "4c", 0.1506, 0.25, 0.5785], ["Si", "4c", 0.2532, 0.25, 0.8985]], "relaxed_in": "r²SCAN", "starting_structure": "a measured one from the Crystallography Open Database"}, "values": {"net_doping_per_cm3": [1e+18, 1e+19, 1e+20, 1e+21], "seebeck_coefficient_microvolt_per_K": {"300 K": [534, 340, 168, 47], "600 K": [582, 454, 264, 106], "900 K": [-187, 325, 328, 154]}, "seebeck_coefficient_with_scattering_by_density_of_states_microvolt_per_K": {"300 K": [433, 240, 84, -19], "600 K": [139, 356, 174, 18], "900 K": [-358, -212, 217, 63]}, "seebeck_coefficient_by_axis_microvolt_per_K": {"a": {"300 K": [589, 390, 190, 32], "600 K": [615, 459, 263, 84], "900 K": [-89, 378, 315, 130]}, "b": {"300 K": [510, 316, 151, 46], "600 K": [560, 441, 252, 103], "900 K": [-207, 298, 321, 152]}, "c": {"300 K": [565, 371, 201, null], "600 K": [602, 506, 316, 157], "900 K": [-240, 325, 380, 202]}}, "conductivity_over_relaxation_time_1e18_per_ohm_m_s": {"300 K": [0.045, 0.44, 3.8, 20], "600 K": [0.028, 0.26, 2.5, 16], "900 K": [0.18, 0.21, 1.6, 12]}, "conductivity_over_relaxation_time_by_axis_1e18_per_ohm_m_s": {"a": {"300 K": [0.034, 0.35, 3.7, 21], "600 K": [0.026, 0.25, 2.4, 15], "900 K": [0.12, 0.18, 1.4, 10]}, "b": {"300 K": [0.089, 0.86, 6.6, 31], "600 K": [0.048, 0.44, 4.0, 24], "900 K": [0.32, 0.34, 2.5, 18]}, "c": {"300 K": [0.011, 0.11, 1.1, null], "600 K": [0.01, 0.094, 0.92, 7.9], "900 K": [0.097, 0.099, 0.74, 6.6]}}, "undoped_seebeck_coefficient_microvolt_per_K": {"300 K": -374, "600 K": -282, "900 K": -250}, "undoped_seebeck_coefficient_with_scattering_by_density_of_states_microvolt_per_K": {"300 K": -964, "600 K": -523, "900 K": -350}, "undoped_seebeck_coefficient_by_axis_microvolt_per_K": {"a": {"300 K": -157, "600 K": -121, "900 K": -173}, "b": {"300 K": -383, "600 K": -314, "900 K": -262}, "c": {"300 K": -660, "600 K": -372, "900 K": -299}}, "undoped_conductivity_over_relaxation_time_1e18_per_ohm_m_s": {"300 K": 1.1e-05, "600 K": 0.014, "900 K": 0.2}, "undoped_conductivity_over_relaxation_time_by_axis_1e18_per_ohm_m_s": {"a": {"300 K": 6.8e-06, "600 K": 0.0091, "900 K": 0.13}, "b": {"300 K": 2.2e-05, "600 K": 0.027, "900 K": 0.36}, "c": {"300 K": 4.4e-06, "600 K": 0.0067, "900 K": 0.11}}, "undoped_carriers_of_each_sign_per_cm3": {"300 K": 77000000000000.0, "600 K": 1.3e+17, "900 K": 2.3e+18}, "fermi_level_below_the_valence_band_top_eV": {"300 K": [-0.09, -0.03, 0.04, 0.17], "600 K": [-0.27, -0.15, -0.02, 0.13], "900 K": [-0.4, -0.3, -0.12, 0.08]}, "conductivity_mass_in_electron_masses": {"300 K": [0.63, 0.64, 0.74, 1.4], "600 K": [1.1, 1.1, 1.1, 1.8], "900 K": [1.7, 1.7, 1.8, 2.4]}, "seebeck_mass_in_electron_masses": {"300 K": [1.4, 1.4, 1.6, 1.6], "600 K": [1.7, 1.7, 1.8, 1.9], "900 K": [2.0, 2.0, 2.0, 2.1]}, "highest_power_factor_over_relaxation_time_1e10_W_per_m_K2_s": {"300 K": 11, "600 K": 21, "900 K": 28}, "doping_at_that_power_factor_per_cm3": {"300 K": 1e+20, "600 K": 4e+20, "900 K": 7e+20}, "seebeck_coefficient_at_that_power_factor_microvolt_per_K": {"300 K": 149, "600 K": 169, "900 K": 178}, "gap_of_these_bands_eV": 0.62}, "ground_state": {"method": "r²SCAN", "program": "dft", "energy_above_hull_meV_per_atom": 0, "magnetic_order": "none"}, "notes_on_the_results": {"notes": ["The undoped crystal's own electrons and holes change the coefficient by 10 μV/K or more up to 10¹⁸ per cm³ at 600 K and up to 10¹⁹ at 900 K, and the second set's often at heavier doping and lower temperature too. Those values, of which some even have their sign reversed, hang on the gap, and on giving electrons and holes the same relaxation time. r²SCAN usually makes a gap too narrow.", "The bands have a gap of 0.62 eV, against a gap of 0.62 eV without spin–orbit coupling.", "Within 0.3 eV of their top, the valence bands have maxima at Γ (one valley) and at Γ (one valley, 0.04 eV lower).", "The sums count the calculated bands' states within 1.2 eV of the band edges, with BoltzTraP2's limit on the Fermi function's argument (fd._FD_XMAX) set to 60. For the second set, our script finds the mean squared velocity at each energy in bins of 0.005 meV, on up to eight randomly shifted k-meshes.", "BoltzTraP2 interpolated the bands from 503 k-points that symmetry leaves distinct, and misses further points near the edges by about 1 meV. The crystal's lattice planes lie up to 9.6 Å apart, so each k-point near a band edge was put on a line of 12 across the zone, at right angles to those planes. As a check, the sums were repeated with lines of half as many, and with a Fourier series that is smoother from one line to the next, each time with other random shifts. That changes the given tables of Seebeck coefficients and conductivities by 4% or less, with a coefficient's size taken as at least 86 μV/K and at most 500. Any that it changes by over 5%, or doesn't give, is null, as is an axis's coefficient wherever its conductivity is. So is any mass or power factor that rests on one, or itself changes by over 10%, or whose best doping isn't settled.", "The remaining notes are on the crystal's structure and ground state.", "At its size, the gap in r²SCAN is typically 20 to 40% too narrow, by our tests, and can be under half the real one."]}, "run_times": {"this_property": ["r²SCAN+SOC single point with band energies, 6 runs (12 atoms, 54 k-points): from 21 s (bands at 28 k-points) to 1.7 min (bands at 157 k-points) on 16 vCPUs, summing to 5.3 min.", "BoltzTraP2, band interpolation and Boltzmann transport, 3 runs (12 atoms, 17 bands): from 17 s (503 irreducible k-points) to 22 s (384 irreducible k-points) on 4 vCPUs (AMD EPYC), summing to 59 s.", "BoltzTraP2, band interpolation and search for valleys (12 atoms, 17 bands, 196 irreducible k-points): 5 s on 4 vCPUs (Intel Xeon).", "Together these used 89 vCPU-minutes."]}}